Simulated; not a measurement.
{"formula": "Ca2CoIrO6", "space_group": "P-1", "property": "Bader charges", "method": {"name": "r²SCAN+U (U = 2.3 eV on Co), with Bader's analysis of the density", "program": "our DFT code", "known_error": "In our tests on over 100 crystals, our DFT code's and VASP's mean charges of an element differed by 0.01 e in the median, and by about 0.3 e at most, in perchlorates, where our DFT code's match a calculation with all the electrons."}, "notes": ["A Bader charge is not an oxidation state: in a salt it's usually smaller, and in an alloy it also counts how the atoms share the space.", "Our own script averages the atoms' charges, and gives any maximum of the density on a bond between two like atoms of a non-metal or metalloid to those atoms.", "The values leave out spin–orbit coupling.", "The remaining notes are on the crystal's structure and ground state.", "The crystal's structure is within 0.1 Å of space group C2/m.", "With spin–orbit coupling a gap in r²SCAN+U is usually too narrow, so it needn't be nearer the real one than the gap without.", "The magnetic orders were compared without spin–orbit coupling, which is strong on Ir, and can change which is lowest.", "r²SCAN+U can choose the wrong magnetic order, or give one to a crystal that really has none.", "With a U, an order of the d orbitals can distort a crystal far more than it really does."], "caution": "The crystal's structure or ground state is in some doubt; see the notes after the results.", "values": {"mean_charges_e": {"Ca": 1.62, "Co": 1.48, "Ir": 2.24, "O": -1.16}, "mean_basin_volumes_Å3": {"Ca": 11.7, "Co": 8.5, "Ir": 10.4, "O": 12.2}}, "structure": {"cell": {"a": 5.422, "b": 5.446, "c": 5.488, "alpha": 90.52, "beta": 119.33, "gamma": 119.76}, "sites": [["Ca", "2i", 0.4819, 0.2475, 0.7315], ["Co", "1a", 0, 0, 0], ["Ir", "1g", 0, 0.5, 0.5], ["O", "2i", 0.0086, 0.8002, 0.3152], ["O", "2i", 0.1051, 0.7426, 0.8406], ["O", "2i", 0.4862, 0.6859, 0.6819]], "relaxed_in": "r²SCAN+U (U = 2.3 eV on Co)", "starting_structure": "a calculated one from the Alexandria database"}, "ground_state": {"method": "r²SCAN+U", "program": "our DFT code", "energy_above_hull_meV_per_atom": 33, "magnetic_order": "antiferromagnetic"}, "notes_on_the_results": {"notes": ["The remaining notes are on the crystal's structure and ground state.", "The crystal's relaxation began in space group C2/m with 10 atoms in the primitive cell, and didn't keep that symmetry.", "Another structure of this formula, one from the Materials Project in space group P2_1/c, lies 26 meV per atom below the crystal.", "The crystal has moments on Ir, which has no U, and in our tests on such compounds the gap in r²SCAN+U was typically a third of HSE06's."]}, "run_times": {"this_property": ["Our DFT code, r²SCAN+U single point with Bader charges (20 atoms, 180 k-points, spin-polarised): 81 s on 16 vCPUs (AMD EPYC)."]}}